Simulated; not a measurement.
{"formula": "SrGe2", "space_group": "Pnma", "property": "orbital make-up of the electronic states", "method": {"name": "r²SCAN, with Löwdin's projections of the states", "program": "our DFT code", "known_error": "In our tests on 61 crystals, our DFT code and VASP agreed within 0.05 eV on a centre and 1 point on a share nine times in ten, but another choice of orbitals often changes a share by 10 to 60% of itself, and typically moves a centre by 0.1 eV, or by 0.3 for an early metal's d and 0.7 for a metal's p."}, "notes": ["Our DFT code projects the states on free atoms' orbitals, made orthogonal by Löwdin's method, and our own script averages over energy, so counts and shares are approximate.", "A shell's centre is the mean energy of the middle 80% of its filled states, over all its element's atoms, and its marks are the means around their 10% and 90% points. Its count includes its share of the bonds, so a formally empty shell has one too.", "Energies are from the valence-band top, and states are counted down to −17 eV. A shell may have gaps between its marks, so its centre is a mean and needn't be a level. Weight in a distant band can pull a mark far out, and the centre too.", "The shares of the highest filled and the lowest empty state are means over any states that are degenerate with them. Those within 0.3 eV can differ, since a flatter band nearby can outweigh that state.", "The rest of the states lies in shells that aren't named, such as most elements' outer s, or in no orbital, as between the atoms. Most metals' empty p shells aren't projected on, so their neighbours' counts and shares take in part of that weight.", "The empty d shell of Sr is projected on for the shares, and not for the counts.", "The d shell of Sr is wide enough to take in part of the neighbours' states, so its weight in the filled states can be too high.", "The remaining notes are on the crystal's structure and ground state.", "A real form can lie above another if it is made at high pressure or temperature. DFT can also misrank two forms, as r²SCAN puts rutile above anatase, and hcp Co above bcc."], "structure": {"cell": {"a": 8.783, "b": 6.586, "c": 11.247}, "sites": [["Sr", "4c", 0.0139, 0.25, 0.1964], ["Sr", "4c", 0.3489, 0.25, 0.9063], ["Ge", "4c", 0.199, 0.25, 0.4538], ["Ge", "4c", 0.436, 0.25, 0.5892], ["Ge", "8d", 0.1966, 0.0573, 0.6485]], "relaxed_in": "r²SCAN", "starting_structure": "a calculated one from the Materials Project"}, "values": {"filled_shells": {"Ge 4s": {"electrons_per_atom": 1.6, "centre_eV": -7.57, "lower_mark_eV": -11.8, "upper_mark_eV": -3.2}, "Ge 4p": {"electrons_per_atom": 3.0, "centre_eV": -2.36, "lower_mark_eV": -7.5, "upper_mark_eV": -0.8}}, "shares_within_0.3_eV_of_the_valence_band_top_percent": {"Ge 4p": 83, "Sr 4d": 11, "Ge 4s": 3, "the rest": 2}, "shares_within_0.3_eV_of_the_conduction_band_bottom_percent": {"Ge 4p": 49, "Sr 4d": 45, "Ge 4s": 3, "the rest": 3}, "shares_of_the_highest_filled_state_percent": {"Ge 4p": 88, "Sr 4d": 7, "Ge 4s": 2, "the rest": 2}, "shares_of_the_lowest_empty_state_percent": {"Ge 4p": 49, "Sr 4d": 45, "Ge 4s": 3, "the rest": 3}}, "ground_state": {"method": "r²SCAN", "program": "our DFT code", "energy_above_hull_meV_per_atom": 16, "magnetic_order": "none"}, "notes_on_the_results": {"notes": ["The remaining notes are on the crystal's structure and ground state.", "The crystal lies 16 meV per atom above another structure of this formula, a measured one (COD 7221212) in space group P-3m1.", "At its size, the gap in r²SCAN is typically 20 to 40% too narrow, by our tests, and can be under half the real one."]}, "run_times": {"this_property": ["Our DFT code, r²SCAN single point with density of states, 2 runs (24 atoms, 60 k-points, 315-point k-mesh for the density of states): 77 to 79 s each on 16 vCPUs (AMD EPYC).", "Of these, the runs added for the analysis of the shells (methods run: r²SCAN) used 21 vCPU-minutes.", "Of these, the runs added for the analysis of the band edges (methods run: r²SCAN) used 21 vCPU-minutes.", "A calculation may also rest on runs that weren't added for it."]}}